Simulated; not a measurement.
{"formula": "Y2Au4ZnGa3", "space_group": "P-4m2", "property": "Mössbauer parameters", "of": {"nucleus": "197Au"}, "method": {"name": "r²SCAN", "program": "dft", "known_error": "Those of linear gold(I) were 11 to 38% too small, and those of square-planar gold(III) up to 1.9 mm/s off, most of all where the measured one is near zero."}, "notes": ["Spin–orbit coupling is left out, which can move the gradients at and beside Au. In our tests it moved some heavy elements' by next to nothing, and Bi's in Bi₂Se₃ by over half.", "The line was fitted to shifts from −1.47 to +2.45 mm/s, so one outside that range may be further off."], "caution": "Some of these results are doubtful; see the notes after them.", "values": {"sites": {"Au1": {"isomer_shift_mm_per_s": null, "quadrupole_splitting_mm_per_s": -0.61, "Vzz_1e21_V_per_m2": -5.76, "asymmetry": 0, "Vzz_axis": "along c"}, "Au2": {"isomer_shift_mm_per_s": null, "quadrupole_splitting_mm_per_s": -0.56, "Vzz_1e21_V_per_m2": -5.32, "asymmetry": 0, "Vzz_axis": "along c"}, "Au3": {"isomer_shift_mm_per_s": null, "quadrupole_splitting_mm_per_s": -0.75, "Vzz_1e21_V_per_m2": -6.97, "asymmetry": 0.36, "Vzz_axis": "at right angles to c"}}}, "structure": {"cell": {"a": 4.299, "c": 10.556}, "sites": [["Y", "2g", 0, 0.5, 0.2518], ["Au", "1a", 0, 0, 0], ["Au", "1b", 0.5, 0.5, 0], ["Au", "2g", 0, 0.5, 0.6336], ["Zn", "1c", 0.5, 0.5, 0.5], ["Ga", "1d", 0, 0, 0.5], ["Ga", "2g", 0, 0.5, 0.8653]], "relaxed_in": "r²SCAN", "starting_structure": "a calculated one from the Alexandria database"}, "ground_state": {"method": "r²SCAN", "program": "dft", "energy_above_hull_meV_per_atom": 15, "magnetic_order": "none"}, "notes_on_the_results": {"notes": ["The parameters are for atoms at rest. Velocities are for the γ ray of 77.3 keV. The splitting has the sign of eQVzz, for the ground level's tabulated quadrupole moment Q of +547 mb (Stone, IAEA, INDC(NDS)-0833, 2021). A site's number counts its element's sites in the structure's order.", "At Au1 the isomer shift comes out as +2.87 mm/s.", "At Au1, a coarser mesh of k-points changes the quadrupole splitting by 0.05 mm/s.", "At Au2 the isomer shift comes out as +2.90 mm/s.", "At Au2, a coarser mesh of k-points changes the quadrupole splitting by 0.03 mm/s.", "At Au3 the isomer shift comes out as +4.68 mm/s.", "At Au3, a coarser mesh of k-points changes the quadrupole splitting by 0.04 mm/s.", "By Löwdin's projections in the DFT code, Au1's d orbitals hold 9.60 electrons, and dxy + dx²−y² − (dxz + dyz)/2 − dz² is +0.02, with z along the axis of Vzz; Au2's d orbitals hold 9.60 electrons, and dxy + dx²−y² − (dxz + dyz)/2 − dz² is +0.02, with z along the axis of Vzz; Au3's d orbitals hold 9.58 electrons, and dxy + dx²−y² − (dxz + dyz)/2 − dz² is +0.02, with z along the axis of Vzz. These counts move charge from anions to cations, so they compare only between sites with like neighbours, and to about 0.03 electron. A positive imbalance makes Vzz more positive, but uneven p orbitals, which aren't counted, often outweigh it.", "The isomer shift is against a source in Pt, from the density at the nucleus by a straight line that is fitted to the measured shifts of 12 sites. It misses those by nearly a fifth of their range, so the shift isn't given as a value."]}, "run_times": {"this_property": ["r²SCAN single point with electric field gradients (10 atoms, 1,960 k-points): 3.9 min on 4 vCPUs (Intel Xeon).", "r²SCAN single point with electric field gradients on a coarser k-mesh as a check (10 atoms, 968 k-points): 31 s on 4 vCPUs (Intel Xeon).", "r²SCAN single point (10 atoms, 432 k-points): 38 s on 4 vCPUs (AMD EPYC).", "Together these used 20 vCPU-minutes."]}}